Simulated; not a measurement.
{"molecule": "TaPhF4", "what": "How tetrafluoro(phenyl)tantalum ionises, takes up an electron and breaks into ions, in the gas", "formula": "C6H5F4Ta", "ligands": {"Ph": "phenyl"}, "about": "Each species is calculated as one molecule in vacuum, in its lowest form found. Molecules are chosen to fill series, and some have never been made.", "series": ["The ions of TaF4X, in the gas", "Ions by the loss of X from TaF4X, in the gas", "Ions by the loss of F from TaF4X, in the gas"], "method": {"program": "PySCF 2.15.1, with density fitting. Our own code converges most of its orbitals, by direct minimisation, moves the atoms, and does some of its sums in a faster order.", "structures": "Relaxed in ωB97X-D3(BJ) and def2-TZVP (def2-SVP on C and H past 12 atoms), with core potentials beyond Kr, and with diffuse s and p functions for an anion. Differences of its forces gave the harmonic vibrations. Hirshfeld's charges and spins rest on spherical, spin-restricted Hartree–Fock atoms in their ground configurations, with fractional fillings.", "search": "A neutral's shapes, conformers and spins were searched with the learned potential OrbMol-v2, and then with DFT. Each ion was relaxed in its likely spins, first in def2-SVP, from the neutral's structure, from forms that the potential proposed and, with up to 8 atoms, from stretched and bent ones. It's the lowest form that any start reached, even if its bonds changed. Other isomers weren't searched for, and may lie lower.", "energies": "Differences of single points on those structures, with all electrons and scalar relativity (X2C), in x2c-TZVPPall with diffuse s, p and d functions (on H, x2c-TZVPall with a diffuse s). Each electronic state is the lowest found in ωB97X-D3(BJ), and the other methods start from it. Open shells are unrestricted, and so is a singlet where that was found to lower it. The main method is ωB97M-V, whose VV10 term is added after convergence, and B2GP-PLYP is a double hybrid. Each species has the spin that is lowest in ωB97M-V, unless all three other functionals put another lower. PBE0, and r²SCAN more so, tend to spread a hole or an extra electron too widely, which makes such ions too stable. An anion counts only if it holds its electron, in ωB97M-V and at its own structure, since the energy of one that doesn't depends on the basis.", "shared_terms": "Every method's value includes the same spin–orbit shift, from two-component X2C with Boettger's screening, in a split-valence basis, with 30% exact and 70% non-collinear Slater exchange, whose spin part is scaled where a transition metal's spin would otherwise change. In tests that scaling itself lowered a state by up to 0.14 eV (2% of an ionisation energy), and which states had it isn't recorded. The shift can also miss much of a degenerate level's lowering, which matters most in small radicals of heavy metals. Adiabatic values and thresholds are for 0 K, with the same unscaled zero-point energies. Vertical ones have none. An affinity is positive where the anion lies below the neutral.", "neutrals_whose_search_was_refined_in_PBE0-D3(BJ)_in_dft": ["TaPhF4", "TaF4", "Ph"]}, "checks_against_measurements": ["On 24 measured vertical ionisation energies of transition metals' compounds (d⁰ and d¹⁰ halides and oxides, metallocenes and two carbonyls), ωB97M-V is off by a mean of 0.22 eV (2.3%), which passes the limit of 5% that was set beforehand, as do its trends. It had no case like this one, so this counts as unchecked.", "On 23 measured adiabatic ionisation energies of transition metals' compounds (small oxides, carbonyls, Cp compounds and three monofluorides), ωB97M-V is off by a mean of 0.22 eV (2.9%), which passes the limit of 5% that was set beforehand, as do its trends. It had no case like this one, so this counts as unchecked.", "On 36 measured adiabatic electron affinities of transition metals' compounds (mostly oxides and carbonyls, with only two halides), ωB97M-V is off by a mean of 0.20 eV (9.8%), which passes the limit of 12% that was set beforehand, as do its trends. It had no case like this one, so this counts as unchecked.", "On 14 measured vertical detachment energies (two thirds of them of metal halides' closed-shell anions), ωB97M-V is off by a mean of 0.13 eV (2.7%), but that is too few to judge. It gave no value for 1 more. Its mean signed error is -2.0%, and its largest is 0.22 eV. Its differences between related molecules are 17% off, and 5 of the 5 that are clearly not zero have the right sign. The other methods' mean errors are PBE0-D3(BJ) 11.1% on 14, r²SCAN-D4 15.0% on 14, B2GP-PLYP-D3(BJ) 5.4% on 14, CCSD(T) 1.2% on 14.", "On 16 measured thresholds of dissociative ionisation (of halomethanes, three hydrides and three carbonyls), ωB97M-V is off by a mean of 0.25 eV (2.1%), which passes the limit of 3% that was set beforehand, as do its trends. It had no case like this one, so this counts as unchecked.", "Vertical affinities and the other thresholds have no check of their own."], "check_of_the_search": "120 of these molecules, of up to 25 atoms, were drawn at random and calculated again from other starts, with twice the search. Of 63 main-group ones, 59 kept their ionisation energies and adiabatic affinity within 0.05 eV (about 0.5% of an ionisation energy), and in 1 a value changed by over 0.2 eV or only one search found the ion. Of 57 with a transition metal, 54 kept their ionisation energies and adiabatic affinity within 0.05 eV (about 0.5% of an ionisation energy), and in none a value changed by over 0.2 eV or only one search found the ion.", "check_in_a_second_code": "Psi4 1.11 repeated ωB97M-V's single points for 56 small molecules drawn at random, from its own first guess and with no search for the electronic state. Of 99 adiabatic ionisation energies and affinities, 88 agree within 0.02 eV (about 0.2% of an ionisation energy, or 1% of an affinity), and 9 differ by over 0.1 eV. In 8 of those Psi4's total energies are the higher, as they would be if it stopped in a higher state. The median difference is 0.3 meV. ", "ionisation": {"vertical_ionisation_energy": {"eV": {"ωB97M-V": 9.68, "PBE0-D3(BJ)": 9.67, "r²SCAN-D4": 9.62, "B2GP-PLYP-D3(BJ)": 9.78}, "agreement": "They agree on its sign, and span 0.16 eV (2% of ωB97M-V's).", "of_which_eV": {"spin–orbit": 0.0}}, "adiabatic_ionisation_energy": {"eV": {"ωB97M-V": 9.25, "PBE0-D3(BJ)": 9.24, "r²SCAN-D4": 9.2, "B2GP-PLYP-D3(BJ)": 9.36}, "agreement": "They agree on its sign, and span 0.16 eV (2% of ωB97M-V's).", "of_which_eV": {"zero-point": -0.08, "spin–orbit": 0.0}}, "the_ion's_relaxation_from_the_neutral's_structure_in_ωB97M-V_eV": -0.36, "the_orbital_that_is_emptied_in_ωB97M-V": {"percent_on": {"C 2p": 98}, "rms_radius_Å": 1.8, "without_that_electron_it_is_a": "doublet"}}, "attachment": {"vertical_electron_affinity": {"eV": {"ωB97M-V": 0.76, "PBE0-D3(BJ)": 0.86, "r²SCAN-D4": 0.86, "B2GP-PLYP-D3(BJ)": 0.65}, "agreement": "They agree on its sign, and span 0.21 eV (28% of ωB97M-V's).", "of_which_eV": {"spin–orbit": 0.07}}, "adiabatic_electron_affinity": {"eV": {"ωB97M-V": 1.23, "PBE0-D3(BJ)": 1.26, "r²SCAN-D4": 1.26, "B2GP-PLYP-D3(BJ)": 1.08}, "agreement": "They agree on its sign, and span 0.18 eV (15% of ωB97M-V's).", "of_which_eV": {"zero-point": 0.11, "spin–orbit": 0.01}}, "anion's_vertical_detachment_energy": {"eV": {"ωB97M-V": 1.65, "PBE0-D3(BJ)": 1.69, "r²SCAN-D4": 1.63, "B2GP-PLYP-D3(BJ)": 1.46}, "agreement": "They agree on its sign, and span 0.23 eV (14% of ωB97M-V's).", "of_which_eV": {"spin–orbit": 0.03}}, "the_ion's_relaxation_from_the_neutral's_structure_in_ωB97M-V_eV": -0.41, "the_extra_electron's_orbital_in_the_relaxed_anion_in_ωB97M-V": {"percent_on": {"Ta 5d": 52, "C 2p": 31, "F 2p": 10, "beyond the free atoms' filled and partly filled shells": 7}, "rms_radius_Å": 2.2, "without_that_electron_it_is_a": "singlet"}}, "breaking": {"a_threshold_is": "The least energy that an electron has to bring, for two parts at rest in their lowest forms. An ion can appear later than that, since no barrier or rate of breaking is calculated, and attachment happens only at the molecule's resonances, which aren't calculated either. A negative threshold means that the step gives out energy. To break a bond into neutrals or an ion pair, an electron usually has to excite the molecule first, which can take several eV more than the energy given. Only the breaks that are listed were calculated, and another, such as one within a ligand or the loss of H2 or HX, may need less.", "breaks": [{"parts": [{"species": "TaF4", "name": "tantalum tetrafluoride", "spins": {"TaF4": "doublet"}, "notes": ["Its ions weren't calculated here."]}, {"species": "Ph", "name": "phenyl radical", "spins": {"Ph": "doublet", "Ph⁺": "singlet", "Ph⁻": "singlet"}, "in_ωB97M-V_eV": {"adiabatic ionisation energy": 8.08, "adiabatic electron affinity": 1.12}}], "thresholds": [{"bond dissociation energy at 0 K": "TaPhF4 → TaF4 + Ph", "eV": {"ωB97M-V": 3.51, "PBE0-D3(BJ)": 3.44, "r²SCAN-D4": 3.37, "B2GP-PLYP-D3(BJ)": 3.68}, "agreement": "They agree on its sign, and span 0.31 eV (9% of ωB97M-V's).", "of_which_eV": {"zero-point": -0.12, "spin–orbit": 0.02}}, {"dissociative ionisation": "e⁻ + TaPhF4 → TaF4 + Ph⁺ + 2 e⁻", "eV": {"ωB97M-V": 11.59, "PBE0-D3(BJ)": 11.69, "r²SCAN-D4": 11.61, "B2GP-PLYP-D3(BJ)": 11.84}, "agreement": "They agree on its sign, and span 0.25 eV (2% of ωB97M-V's).", "of_which_eV": {"zero-point": -0.18, "spin–orbit": 0.02}, "dissociation_energy_of_TaPhF4⁺_into_these_in_ωB97M-V_eV": 2.34}, {"dissociative attachment": "e⁻ + TaPhF4 → TaF4 + Ph⁻", "eV": {"ωB97M-V": 2.39, "PBE0-D3(BJ)": 2.53, "r²SCAN-D4": 2.52, "B2GP-PLYP-D3(BJ)": 2.62}, "agreement": "They agree on its sign, and span 0.23 eV (10% of ωB97M-V's).", "of_which_eV": {"zero-point": -0.18, "spin–orbit": 0.02}, "dissociation_energy_of_TaPhF4⁻_into_these_in_ωB97M-V_eV": 3.61}]}, {"parts": [{"species": "TaPhF3", "name": "trifluoro(phenyl)tantalum", "spins": {"TaPhF3": "doublet", "TaPhF3⁺": "singlet", "TaPhF3⁻": "singlet"}, "in_ωB97M-V_eV": {"adiabatic ionisation energy": 6.6, "adiabatic electron affinity": 1.43}}, {"species": "F", "name": "fluorine atom", "spins": {"F": "doublet", "F⁺": "triplet", "F⁻": "singlet"}, "in_ωB97M-V_eV": {"adiabatic ionisation energy": 17.43, "adiabatic electron affinity": 3.34}}], "thresholds": [{"bond dissociation energy at 0 K": "TaPhF4 → TaPhF3 + F", "eV": {"ωB97M-V": 6.11, "PBE0-D3(BJ)": 6.0, "r²SCAN-D4": 6.22, "B2GP-PLYP-D3(BJ)": 6.21}, "agreement": "They agree on its sign, and span 0.22 eV (4% of ωB97M-V's).", "of_which_eV": {"zero-point": -0.1, "spin–orbit": -0.01}}, {"dissociative ionisation": "e⁻ + TaPhF4 → TaPhF3⁺ + F + 2 e⁻", "eV": {"ωB97M-V": 12.71, "PBE0-D3(BJ)": 12.48, "r²SCAN-D4": 12.63, "B2GP-PLYP-D3(BJ)": 12.64}, "agreement": "They agree on its sign, and span 0.23 eV (2% of ωB97M-V's).", "of_which_eV": {"zero-point": -0.07, "spin–orbit": -0.03}, "dissociation_energy_of_TaPhF4⁺_into_these_in_ωB97M-V_eV": 3.46}, {"dissociative ionisation": "e⁻ + TaPhF4 → TaPhF3 + F⁺ + 2 e⁻", "eV": {"ωB97M-V": 23.54, "PBE0-D3(BJ)": 23.43, "r²SCAN-D4": 23.74, "B2GP-PLYP-D3(BJ)": 23.57}, "agreement": "They agree on its sign, and span 0.31 eV (1% of ωB97M-V's).", "of_which_eV": {"zero-point": -0.1, "spin–orbit": -0.01}, "dissociation_energy_of_TaPhF4⁺_into_these_in_ωB97M-V_eV": 14.29}, {"dissociative attachment": "e⁻ + TaPhF4 → TaPhF3⁻ + F", "eV": {"ωB97M-V": 4.68, "PBE0-D3(BJ)": 4.83, "r²SCAN-D4": 5.1, "B2GP-PLYP-D3(BJ)": 4.81}, "agreement": "They agree on its sign, and span 0.42 eV (9% of ωB97M-V's).", "of_which_eV": {"zero-point": -0.13, "spin–orbit": -0.02}, "dissociation_energy_of_TaPhF4⁻_into_these_in_ωB97M-V_eV": 5.91}, {"dissociative attachment": "e⁻ + TaPhF4 → TaPhF3 + F⁻", "eV": {"ωB97M-V": 2.78, "PBE0-D3(BJ)": 2.78, "r²SCAN-D4": 2.93, "B2GP-PLYP-D3(BJ)": 2.85}, "agreement": "They agree on its sign, and span 0.15 eV (5% of ωB97M-V's).", "of_which_eV": {"zero-point": -0.1, "spin–orbit": -0.01}, "dissociation_energy_of_TaPhF4⁻_into_these_in_ωB97M-V_eV": 4.0}, {"ion pair": "e⁻ + TaPhF4 → TaPhF3⁺ + F⁻ + e⁻", "eV": {"ωB97M-V": 9.38, "PBE0-D3(BJ)": 9.26, "r²SCAN-D4": 9.34, "B2GP-PLYP-D3(BJ)": 9.28}, "agreement": "They agree on its sign, and span 0.12 eV (1% of ωB97M-V's).", "of_which_eV": {"zero-point": -0.07, "spin–orbit": -0.03}}]}], "notes": ["Some or all of the channels that give an ion of TaF4 are missing here, and they may need much less than those given."]}, "structures": [{"species": "TaPhF4", "spin": "singlet", "in_ωB97X-D3(BJ)": {"parts": [{"part": "Ta", "count": 1, "Hirshfeld_charge_e": 0.92}, {"part": "Ph", "count": 1, "distances_Å": {"Ta–C": 2.122}, "Hirshfeld_charge_e": -0.05}, {"part": "F", "count": 2, "distances_Å": {"Ta–F": 1.884}, "Hirshfeld_charge_e": -0.22}, {"part": "F", "count": 2, "distances_Å": {"Ta–F": 1.863}, "Hirshfeld_charge_e": -0.21}], "angles_degrees": {"C–Ta–F": [90, 115], "F–Ta–F": [90, 130, 179]}, "zero_point_energy_eV": 2.74, "atoms_Å": "Ta 0.000 0.000 0.000; C 0.402 -1.424 -2.716; C 0.350 -1.581 -4.101; C -0.171 -0.562 -4.901; C -0.639 0.617 -4.318; C -0.587 0.780 -2.933; C -0.067 -0.240 -2.108; H 0.810 -2.230 -2.101; H 0.717 -2.505 -4.557; H -0.212 -0.688 -5.987; H -1.047 1.416 -4.944; H -0.953 1.709 -2.490; F -0.679 1.749 -0.162; F -1.553 -0.512 0.893; F 0.683 -1.745 0.192; F 1.598 0.690 0.664"}}, {"species": "TaPhF4⁺", "spin": "doublet", "⟨S²⟩_in_ωB97M-V": 0.77, "starts_relaxed": {"by the learned potential": 21, "by DFT": 2}, "in_ωB97X-D3(BJ)": {"parts": [{"part": "Ta", "count": 1, "Hirshfeld_charge_e": 1.01, "Hirshfeld_spin": 0.0}, {"part": "Ph", "count": 1, "distances_Å": {"Ta–C": 2.218}, "Hirshfeld_charge_e": 0.71, "Hirshfeld_spin": 1.01}, {"part": "F", "count": 2, "distances_Å": {"Ta–F": 1.873}, "Hirshfeld_charge_e": -0.2, "Hirshfeld_spin": 0.0}, {"part": "F", "count": 2, "distances_Å": {"Ta–F": 1.834}, "Hirshfeld_charge_e": -0.16, "Hirshfeld_spin": 0.0}], "angles_degrees": {"C–Ta–F": [82, 118, 119], "F–Ta–F": [94, 123, 165]}, "zero_point_energy_eV": 2.661, "atoms_Å": "Ta 0.000 0.000 0.000; C 0.799 -1.126 -2.881; C 0.947 -1.156 -4.326; C 0.520 -0.093 -5.110; C -0.054 0.997 -4.465; C -0.203 1.018 -3.019; C 0.223 -0.040 -2.207; H 1.157 -1.994 -2.318; H 1.405 -2.039 -4.784; H 0.632 -0.111 -6.197; H -0.408 1.860 -5.038; H -0.668 1.903 -2.573; F -0.818 1.645 -0.366; F -1.518 -0.720 0.737; F 0.863 -1.658 -0.134; F 1.337 0.758 1.003"}}, {"species": "TaPhF4⁻", "spin": "doublet", "⟨S²⟩_in_ωB97M-V": 0.77, "starts_relaxed": {"by the learned potential": 21, "by DFT": 2}, "in_ωB97X-D3(BJ)": {"parts": [{"part": "Ta", "count": 1, "Hirshfeld_charge_e": 0.67, "Hirshfeld_spin": 0.59}, {"part": "Ph", "count": 1, "distances_Å": {"Ta–C": 2.075}, "Hirshfeld_charge_e": -0.44, "Hirshfeld_spin": 0.3}, {"part": "F", "count": 2, "distances_Å": {"Ta–F": 1.95}, "Hirshfeld_charge_e": -0.31, "Hirshfeld_spin": 0.03}, {"part": "F", "count": 2, "distances_Å": {"Ta–F": 1.934}, "Hirshfeld_charge_e": -0.3, "Hirshfeld_spin": 0.02}], "angles_degrees": {"C–Ta–F": [100, 101, 103, 104], "F–Ta–F": [84, 91, 154, 159]}, "zero_point_energy_eV": 2.626, "atoms_Å": "Ta 0.000 0.000 0.000; C 0.712 -1.226 -2.731; C 0.666 -1.380 -4.114; C -0.148 -0.552 -4.903; C -0.917 0.437 -4.269; C -0.873 0.598 -2.887; C -0.057 -0.230 -2.062; H 1.356 -1.890 -2.144; H 1.274 -2.158 -4.590; H -0.183 -0.675 -5.990; H -1.559 1.094 -4.868; H -1.482 1.382 -2.423; F 0.218 1.934 0.123; F -1.840 0.369 0.469; F -0.200 -1.848 0.587; F 1.871 -0.273 0.408"}}], "run_times": ["ωB97X-D3(BJ) relaxations of a neutral species, with its vibrations, and its single points in four functionals and with spin–orbit coupling, and its ions at that structure, its Hartree–Fock orbitals and its dipole in small fields, in PySCF, 2 runs (15 to 16 atoms): 846 to 1,191 s each on 16 vCPUs (AMD EPYC, Intel Xeon).", "search over the ions' shapes, conformers and spins, with the learned potential OrbMol-v2, 3 runs (11 to 16 atoms): 35 to 76 s each on 4 vCPUs (AMD EPYC).", "ωB97X-D3(BJ) relaxations of a cation, with its vibrations, and its single points in four functionals and with spin–orbit coupling, in PySCF, 2 runs (15 to 16 atoms): 460 to 857 s each on 16 vCPUs (Intel Xeon).", "ωB97X-D3(BJ) relaxations of an anion, with its vibrations, and its single points in four functionals and with spin–orbit coupling, in PySCF, 2 runs (15 to 16 atoms): 1,401 to 1,491 s each on 16 vCPUs (AMD EPYC, Intel Xeon).", "ωB97X-D3(BJ) relaxations of a neutral species, with its vibrations, and its single points in four functionals and with spin–orbit coupling, in PySCF (5 atoms): 269 s on 4 vCPUs (AMD EPYC).", "ωB97X-D3(BJ) relaxations of a neutral species, with its vibrations, and its single points in four functionals and with spin–orbit coupling, and its ions at that structure, its Hartree–Fock orbitals and its dipole in small fields, in PySCF, 2 runs (1 to 11 atoms): 14 to 1,164 s each on 4 vCPUs (AMD EPYC).", "ωB97X-D3(BJ) relaxations of a cation, with its vibrations, and its single points in four functionals and with spin–orbit coupling, in PySCF, 2 runs (1 to 11 atoms): 10 to 620 s each on 4 vCPUs (AMD EPYC).", "ωB97X-D3(BJ) relaxations of an anion, with its vibrations, and its single points in four functionals and with spin–orbit coupling, in PySCF, 2 runs (1 to 11 atoms): 13 to 691 s each on 4 vCPUs (AMD EPYC, Intel Xeon).", "search over shapes, conformers and spins, with the learned potential OrbMol-v2 (15 atoms): 33 s on 4 vCPUs (AMD EPYC)."]}